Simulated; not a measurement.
{"formula": "Ti3AlO", "space_group": "Cmcm", "property": "surface energy and work function", "of": {"face": "(0 1 0)", "termination": "half a plane of O, with Ti at 0.35 Å beneath it as cut"}, "method": {"name": "r²SCAN on a slab", "program": "dft", "known_error": "In our r²SCAN tests, work functions were 0.2 eV too low on average and up to 0.7 (37 faces of 16 crystals), and five elements' mean surface energies within 21% of measurement; compounds' are untested."}, "notes": ["The surface stress is rough: in our test on one face of a metal, it went from 0.8 to 1.9 N/m with the mesh and the thickness.", "The cut leaves half of one plane on each side, and a face that ends in a whole plane can have very different values.", "The cut breaks 39.0 Ti–Ti (2.84 to 2.98 Å), 23.4 Ti–O (2.07 to 2.15 Å) and 7.8 Ti–Al (3.05 Å) bonds per nm², for the two new faces together.", "The slab is bare and stoichiometric. A learned potential (PET-OMat) chose its cut and starting positions, from which r²SCAN relaxed it. A reconstruction may have been missed, and no other thickness was tried."], "values": {"surface_energy_J_per_m2": 2.04, "work_function_eV": 3.59, "tensile_surface_stress_averaged_over_directions_N_per_m": 0.3, "outer_atoms_move_out_from_slab_middle_A": {"O": -0.18}}, "structure": {"cell": {"a": 3.018, "b": 10.685, "c": 8.498}, "sites": [["Ti", "4c", 0, 0.0327, 0.25], ["Ti", "8f", 0, 0.3693, 0.0288], ["Al", "4c", 0, 0.7474, 0.25], ["O", "4a", 0, 0, 0]], "relaxed_in": "r²SCAN", "starting_structure": "a calculated one from the Open Quantum Materials Database", "slab": {"atoms": 60, "thickness_A": 16.0, "surface_cell": {"a": 6.04, "b": 8.5, "gamma": 90.0}}}, "ground_state": {"method": "r²SCAN", "program": "dft", "energy_above_hull_meV_per_atom": 2, "magnetic_order": "none"}, "notes_on_the_results": {"notes": ["Another cut of this face gives 2.49 J/m², as the mean of its two sides."]}, "run_times": {"this_property": ["The learned potential PET-OMat, first guess at the structure, which DFT may not use (10 atoms): 13 s on 4 vCPUs (AMD EPYC).", "The learned potential PET-OMat, screening and relaxations of candidate slabs, 3 runs (at most 112 atoms): from 29 s (1 face) to 2.6 min (14 faces) on 16 vCPUs, summing to 4.2 min.", "r²SCAN relaxation in a fixed cell, 3 runs (cell with vacuum): from 61 s (50 atoms, 30 k-points, 5 steps) to 67 s (60 atoms, 30 k-points, 7 steps) on 16 vCPUs, summing to 3.2 min.", "r²SCAN relaxation in a fixed cell (20 atoms, 84 k-points, cell with vacuum, 5 steps): 3.5 min on 4 vCPUs (Intel Xeon Platinum 8375C).", "r²SCAN single point, 6 runs: from 78 s (10 atoms, 1,440 k-points) to 3.2 min (50 atoms, 56 k-points, cell with vacuum) on 4 vCPUs (Intel Xeon), summing to 14 min.", "r²SCAN single point, 2 runs (cell with vacuum): 58 s (30 atoms, 126 k-points) and 77 s (60 atoms, 63 k-points) on 16 vCPUs (Intel Xeon).", "Together these used 3.8 vCPU-hours.", "These runs were for 4 cuts of its faces together."]}}